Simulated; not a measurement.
{"molecule": "Co(NH2)(cod)", "what": "How amido(1,5-cyclooctadiene)cobalt ionises, takes up an electron and breaks into ions, in the gas", "formula": "C8H14CoN", "ligands": {"NH2": "amido", "cod": "1,5-cyclooctadiene"}, "about": "Each species is calculated as one molecule in vacuum, in its lowest form found. Molecules are chosen to fill series, and some have never been made.", "method": {"program": "PySCF 2.15.1, with density fitting. Our own code converges most of its orbitals, by direct minimisation, moves the atoms, and does some of its sums in a faster order.", "structures": "Relaxed in ωB97X-D3(BJ) and def2-TZVP (def2-SVP on C and H past 12 atoms), with core potentials beyond Kr, and with diffuse s and p functions for an anion. Differences of its forces gave the harmonic vibrations. Hirshfeld's charges and spins rest on spherical, spin-restricted Hartree–Fock atoms in their ground configurations, with fractional fillings.", "search": "A neutral's shapes, conformers and spins were searched with the learned potential OrbMol-v2, and then with DFT. Each ion was relaxed in its likely spins, first in def2-SVP, from the neutral's structure, from forms that the potential proposed and, with up to 8 atoms, from stretched and bent ones. It's the lowest form that any start reached, even if its bonds changed. Other isomers weren't searched for, and may lie lower.", "energies": "Differences of single points on those structures, with all electrons and scalar relativity (X2C), in x2c-TZVPPall with diffuse s, p and d functions (on H, x2c-TZVPall with a diffuse s). Each electronic state is the lowest found in ωB97X-D3(BJ), and the other methods start from it. Open shells are unrestricted, and so is a singlet where that was found to lower it. The main method is ωB97M-V, whose VV10 term is added after convergence, and B2GP-PLYP is a double hybrid. Each species has the spin that is lowest in ωB97M-V, unless all three other functionals put another lower. PBE0, and r²SCAN more so, tend to spread a hole or an extra electron too widely, which makes such ions too stable. An anion counts only if it holds its electron, in ωB97M-V and at its own structure, since the energy of one that doesn't depends on the basis.", "shared_terms": "Every method's value includes the same spin–orbit shift, from two-component X2C with Boettger's screening, in a split-valence basis, with 30% exact and 70% non-collinear Slater exchange, whose spin part is scaled where a transition metal's spin would otherwise change. In tests that scaling itself lowered a state by up to 0.14 eV (2% of an ionisation energy), and which states had it isn't recorded. The shift can also miss much of a degenerate level's lowering, which matters most in small radicals of heavy metals. Adiabatic values and thresholds are for 0 K, with the same unscaled zero-point energies. Vertical ones have none. An affinity is positive where the anion lies below the neutral.", "neutrals_whose_search_was_refined_in_PBE0-D3(BJ)_in_dft": ["Co(NH2)(cod)", "Co(cod)", "NH2", "cod"]}, "checks_against_measurements": ["On 24 measured vertical ionisation energies of transition metals' compounds (d⁰ and d¹⁰ halides and oxides, metallocenes and two carbonyls), ωB97M-V is off by a mean of 0.22 eV (2.3%), which passes the limit of 5% that was set beforehand, as do its trends. It had no case like this one, so this counts as unchecked.", "On 23 measured adiabatic ionisation energies of transition metals' compounds (small oxides, carbonyls, Cp compounds and three monofluorides), ωB97M-V is off by a mean of 0.22 eV (2.9%), which passes the limit of 5% that was set beforehand, as do its trends. It had no case like this one, so this counts as unchecked.", "On 36 measured adiabatic electron affinities of transition metals' compounds (mostly oxides and carbonyls, with only two halides), ωB97M-V is off by a mean of 0.20 eV (9.8%), which passes the limit of 12% that was set beforehand, as do its trends. It had no case like this one, so this counts as unchecked.", "On 14 measured vertical detachment energies (two thirds of them of metal halides' closed-shell anions), ωB97M-V is off by a mean of 0.13 eV (2.7%), but that is too few to judge. It gave no value for 1 more. Its mean signed error is -2.0%, and its largest is 0.22 eV. Its differences between related molecules are 17% off, and 5 of the 5 that are clearly not zero have the right sign. The other methods' mean errors are PBE0-D3(BJ) 11.1% on 14, r²SCAN-D4 15.0% on 14, B2GP-PLYP-D3(BJ) 5.4% on 14, CCSD(T) 1.2% on 14.", "On 16 measured thresholds of dissociative ionisation (of halomethanes, three hydrides and three carbonyls), ωB97M-V is off by a mean of 0.25 eV (2.1%), which passes the limit of 3% that was set beforehand, as do its trends. It had no case like this one, so this counts as unchecked.", "Vertical affinities and the other thresholds have no check of their own."], "check_of_the_search": "120 of these molecules, of up to 25 atoms, were drawn at random and calculated again from other starts, with twice the search. Of 63 main-group ones, 59 kept their ionisation energies and adiabatic affinity within 0.05 eV (about 0.5% of an ionisation energy), and in 1 a value changed by over 0.2 eV or only one search found the ion. Of 57 with a transition metal, 54 kept their ionisation energies and adiabatic affinity within 0.05 eV (about 0.5% of an ionisation energy), and in none a value changed by over 0.2 eV or only one search found the ion.", "check_in_a_second_code": "Psi4 1.11 repeated ωB97M-V's single points for 56 small molecules drawn at random, from its own first guess and with no search for the electronic state. Of 99 adiabatic ionisation energies and affinities, 88 agree within 0.02 eV (about 0.2% of an ionisation energy, or 1% of an affinity), and 9 differ by over 0.1 eV. In 8 of those Psi4's total energies are the higher, as they would be if it stopped in a higher state. The median difference is 0.3 meV. ", "doubts": ["Some of these results are doubtful; see the notes after them."], "ionisation": {"vertical_ionisation_energy": {"eV": {"ωB97M-V": 6.65, "PBE0-D3(BJ)": 6.6, "r²SCAN-D4": 6.71, "B2GP-PLYP-D3(BJ)": 6.48}, "agreement": "They agree on its sign, and span 0.23 eV (3% of ωB97M-V's).", "of_which_eV": {"spin–orbit": 0.0}}, "adiabatic_ionisation_energy": {"eV": {"ωB97M-V": 5.92, "PBE0-D3(BJ)": 5.9, "r²SCAN-D4": 6.13, "B2GP-PLYP-D3(BJ)": 5.74}, "agreement": "They agree on its sign, and span 0.39 eV (7% of ωB97M-V's).", "of_which_eV": {"zero-point": 0.01, "spin–orbit": 0.0}}, "the_ion's_relaxation_from_the_neutral's_structure_in_ωB97M-V_eV": -0.74, "the_orbital_that_is_emptied_in_ωB97M-V": {"percent_on": {"Co 3d": 73, "C 2p": 12, "N 2p": 11}, "rms_radius_Å": 1.4, "without_that_electron_it_is_a": "quartet"}}, "attachment": {"adiabatic_electron_affinity": {"eV": {"ωB97M-V": 0.39, "PBE0-D3(BJ)": 0.41, "r²SCAN-D4": 0.72, "B2GP-PLYP-D3(BJ)": 0.26}, "agreement": "They agree on its sign, and span 0.46 eV (118% of ωB97M-V's).", "of_which_eV": {"zero-point": 0.13, "spin–orbit": 0.0}}, "anion's_vertical_detachment_energy": {"eV": {"ωB97M-V": 0.62, "PBE0-D3(BJ)": 0.55, "r²SCAN-D4": 0.7, "B2GP-PLYP-D3(BJ)": 0.31}, "agreement": "They agree on its sign, and span 0.39 eV (63% of ωB97M-V's).", "of_which_eV": {"spin–orbit": 0.0}}, "the_extra_electron's_orbital_in_the_relaxed_anion_in_ωB97M-V": {"percent_on": {"Co 3d": 92, "Co 4s": 4}, "rms_radius_Å": 0.9, "without_that_electron_it_is_a": "triplet"}, "notes": ["At the neutral's structure, Co(NH2)(cod)⁻ isn't bound in these calculations, so no vertical affinity is given.", "With its dipole of 2.6 D in ωB97M-V, the neutral may hold an electron very weakly at its own structure, farther out than these bases reach."]}, "breaking": {"a_threshold_is": "The least energy that an electron has to bring, for two parts at rest in their lowest forms. An ion can appear later than that, since no barrier or rate of breaking is calculated, and attachment happens only at the molecule's resonances, which aren't calculated either. A negative threshold means that the step gives out energy. To break a bond into neutrals or an ion pair, an electron usually has to excite the molecule first, which can take several eV more than the energy given. Only the breaks that are listed were calculated, and another, such as one within a ligand or the loss of H2 or HX, may need less.", "breaks": [{"parts": [{"species": "Co(cod)", "name": "(1,5-cyclooctadiene)cobalt", "spins": {"Co(cod)": "doublet", "Co(cod)⁺": "triplet", "Co(cod)⁻": "triplet"}, "in_ωB97M-V_eV": {"adiabatic ionisation energy": 5.12, "adiabatic electron affinity": -0.01}}, {"species": "NH2", "name": "amino radical", "spins": {"NH2": "doublet", "NH2⁺": "triplet", "NH2⁻": "singlet"}, "in_ωB97M-V_eV": {"adiabatic ionisation energy": 11.11, "adiabatic electron affinity": 0.67}}], "thresholds": [{"bond dissociation energy at 0 K": "Co(NH2)(cod) → Co(cod) + NH2", "eV": {"ωB97M-V": 3.33, "PBE0-D3(BJ)": 3.21, "r²SCAN-D4": 3.05, "B2GP-PLYP-D3(BJ)": 3.17}, "agreement": "They agree on its sign, and span 0.28 eV (8% of ωB97M-V's).", "of_which_eV": {"zero-point": -0.21, "spin–orbit": 0.0}}, {"dissociative ionisation": "e⁻ + Co(NH2)(cod) → Co(cod)⁺ + NH2 + 2 e⁻", "eV": {"ωB97M-V": 8.46, "PBE0-D3(BJ)": 8.46, "r²SCAN-D4": 8.69, "B2GP-PLYP-D3(BJ)": 7.88}, "agreement": "They agree on its sign, and span 0.81 eV (10% of ωB97M-V's).", "of_which_eV": {"zero-point": -0.15, "spin–orbit": 0.0}, "dissociation_energy_of_Co(NH2)(cod)⁺_into_these_in_ωB97M-V_eV": 2.54}, {"dissociative ionisation": "e⁻ + Co(NH2)(cod) → Co(cod) + NH2⁺ + 2 e⁻", "eV": {"ωB97M-V": 14.44, "PBE0-D3(BJ)": 14.3, "r²SCAN-D4": 14.13, "B2GP-PLYP-D3(BJ)": 14.26}, "agreement": "They agree on its sign, and span 0.31 eV (2% of ωB97M-V's).", "of_which_eV": {"zero-point": -0.27, "spin–orbit": 0.0}, "dissociation_energy_of_Co(NH2)(cod)⁺_into_these_in_ωB97M-V_eV": 8.53}, {"dissociative attachment": "e⁻ + Co(NH2)(cod) → Co(cod)⁻ + NH2", "eV": {"ωB97M-V": 3.35, "PBE0-D3(BJ)": 3.06, "r²SCAN-D4": 2.87, "B2GP-PLYP-D3(BJ)": 3.24}, "agreement": "They agree on its sign, and span 0.48 eV (14% of ωB97M-V's).", "of_which_eV": {"zero-point": -0.25, "spin–orbit": 0.0}, "dissociation_energy_of_Co(NH2)(cod)⁻_into_these_in_ωB97M-V_eV": 3.74}, {"dissociative attachment": "e⁻ + Co(NH2)(cod) → Co(cod) + NH2⁻", "eV": {"ωB97M-V": 2.66, "PBE0-D3(BJ)": 2.67, "r²SCAN-D4": 2.52, "B2GP-PLYP-D3(BJ)": 2.53}, "agreement": "They agree on its sign, and span 0.15 eV (6% of ωB97M-V's).", "of_which_eV": {"zero-point": -0.22, "spin–orbit": 0.0}, "dissociation_energy_of_Co(NH2)(cod)⁻_into_these_in_ωB97M-V_eV": 3.06}, {"ion pair": "e⁻ + Co(NH2)(cod) → Co(cod)⁺ + NH2⁻ + e⁻", "eV": {"ωB97M-V": 7.79, "PBE0-D3(BJ)": 7.92, "r²SCAN-D4": 8.16, "B2GP-PLYP-D3(BJ)": 7.23}, "agreement": "They agree on its sign, and span 0.93 eV (12% of ωB97M-V's).", "of_which_eV": {"zero-point": -0.16, "spin–orbit": 0.0}}]}, {"parts": [{"species": "Co(NH2)", "name": "amidocobalt", "spins": {"Co(NH2)": "triplet", "Co(NH2)⁺": "quartet", "Co(NH2)⁻": "quartet"}, "in_ωB97M-V_eV": {"adiabatic ionisation energy": 7.32, "adiabatic electron affinity": 0.84}}, {"species": "cod", "name": "1,5-cyclooctadiene", "spins": {"cod": "singlet", "cod⁺": "doublet"}, "in_ωB97M-V_eV": {"adiabatic ionisation energy": 8.54}, "notes": ["No form of cod⁻ was found that holds its electron and lies less than 1 eV above cod, in ωB97X-D3(BJ) and without zero-point energy."]}], "thresholds": [{"bond dissociation energy at 0 K": "Co(NH2)(cod) → Co(NH2) + cod", "eV": {"ωB97M-V": 1.85, "PBE0-D3(BJ)": 2.07, "r²SCAN-D4": 2.46, "B2GP-PLYP-D3(BJ)": 1.93}, "agreement": "They agree on its sign, and span 0.61 eV (33% of ωB97M-V's).", "of_which_eV": {"zero-point": -0.06, "spin–orbit": -0.01}}, {"dissociative ionisation": "e⁻ + Co(NH2)(cod) → Co(NH2)⁺ + cod + 2 e⁻", "eV": {"ωB97M-V": 9.17, "PBE0-D3(BJ)": 9.26, "r²SCAN-D4": 9.72, "B2GP-PLYP-D3(BJ)": 9.05}, "agreement": "They agree on its sign, and span 0.67 eV (7% of ωB97M-V's).", "of_which_eV": {"zero-point": -0.05, "spin–orbit": 0.0}, "dissociation_energy_of_Co(NH2)(cod)⁺_into_these_in_ωB97M-V_eV": 3.25}, {"dissociative ionisation": "e⁻ + Co(NH2)(cod) → Co(NH2) + cod⁺ + 2 e⁻", "eV": {"ωB97M-V": 10.38, "PBE0-D3(BJ)": 10.41, "r²SCAN-D4": 10.7, "B2GP-PLYP-D3(BJ)": 10.45}, "agreement": "They agree on its sign, and span 0.32 eV (3% of ωB97M-V's).", "of_which_eV": {"zero-point": -0.13, "spin–orbit": -0.01}, "dissociation_energy_of_Co(NH2)(cod)⁺_into_these_in_ωB97M-V_eV": 4.47}, {"dissociative attachment": "e⁻ + Co(NH2)(cod) → Co(NH2)⁻ + cod", "eV": {"ωB97M-V": 1.0, "PBE0-D3(BJ)": 1.14, "r²SCAN-D4": 1.48, "B2GP-PLYP-D3(BJ)": 0.89}, "agreement": "They agree on its sign, and span 0.59 eV (59% of ωB97M-V's).", "of_which_eV": {"zero-point": -0.09, "spin–orbit": -0.01}, "dissociation_energy_of_Co(NH2)(cod)⁻_into_these_in_ωB97M-V_eV": 1.4}, {"ion pair": "e⁻ + Co(NH2)(cod) → Co(NH2)⁻ + cod⁺ + e⁻", "eV": {"ωB97M-V": 9.54, "PBE0-D3(BJ)": 9.48, "r²SCAN-D4": 9.72, "B2GP-PLYP-D3(BJ)": 9.41}, "agreement": "They agree on its sign, and span 0.31 eV (3% of ωB97M-V's).", "of_which_eV": {"zero-point": -0.15, "spin–orbit": -0.01}}]}], "notes": ["In ωB97M-V the lowest dissociative ionisation here is e⁻ + Co(NH2)(cod) → Co(cod)⁺ + NH2 + 2 e⁻, at 8.46 eV. It's the lowest in the other methods too.", "In ωB97M-V the lowest dissociative attachment here is e⁻ + Co(NH2)(cod) → Co(NH2)⁻ + cod, at 1.00 eV. It's the lowest in the other methods too."]}, "structures": [{"species": "Co(NH2)(cod)", "spin": "triplet", "⟨S²⟩_in_ωB97M-V": 2.07, "spins_relaxed": ["singlet", "triplet"], "electronic_energies_of_other_low_spins_over_this_one_eV": {"singlet": {"ωB97M-V": 0.46, "PBE0-D3(BJ)": 0.44, "r²SCAN-D4": 0.21, "B2GP-PLYP-D3(BJ)": 0.29, "note": "This is a mixture of spins (⟨S²⟩ is 0.64 in ωB97M-V), so the pure singlet's gap may differ much."}}, "in_ωB97X-D3(BJ)": {"parts": [{"part": "Co", "count": 1, "Hirshfeld_charge_e": 0.21, "Hirshfeld_spin": 2.03}, {"part": "NH2", "count": 1, "distances_Å": {"Co–N": 1.847}, "Hirshfeld_charge_e": -0.29, "Hirshfeld_spin": 0.07}, {"part": "cod", "count": 1, "distances_Å": {"Co–C": [2.01, 2.042, 2.393, 2.432]}, "Hirshfeld_charge_e": 0.08, "Hirshfeld_spin": -0.1}], "angles_degrees": {"N–Co–cod": [139]}, "zero_point_energy_eV": 5.67, "atoms_Å": "Co 0.000 0.000 0.000; N -1.290 -0.372 1.269; H -2.180 0.098 1.367; H -1.176 -0.983 2.065; C 2.741 0.523 -1.132; C 3.025 0.122 0.332; C 2.033 -0.856 0.929; C 1.466 -1.916 0.305; C 1.755 -2.361 -1.112; C 0.790 -1.765 -2.162; C 0.412 -0.312 -1.942; C 1.259 0.699 -1.448; H 3.262 1.472 -1.334; H 3.186 -0.205 -1.825; H 4.051 -0.282 0.421; H 3.008 1.029 0.957; H 1.795 -0.713 1.990; H 0.779 -2.540 0.888; H 1.683 -3.459 -1.157; H 2.795 -2.117 -1.367; H -0.144 -2.352 -2.162; H 1.230 -1.896 -3.169; H -0.470 0.013 -2.510; H 0.943 1.729 -1.661"}}, {"species": "Co(NH2)(cod)⁺", "spin": "quartet", "⟨S²⟩_in_ωB97M-V": 3.77, "spins_relaxed": ["doublet", "quartet", "sextet"], "electronic_energies_of_other_low_spins_over_this_one_eV": {"doublet": {"ωB97M-V": 0.39, "PBE0-D3(BJ)": 0.39, "r²SCAN-D4": 0.1, "B2GP-PLYP-D3(BJ)": 0.41, "note": "This is a mixture of spins (⟨S²⟩ is 1.06 in ωB97M-V), so the pure doublet's gap may differ much."}}, "starts_relaxed": {"by the learned potential": 52, "by DFT": 6}, "in_ωB97X-D3(BJ)": {"parts": [{"part": "Co", "count": 1, "Hirshfeld_charge_e": 0.43, "Hirshfeld_spin": 2.52}, {"part": "NH2", "count": 1, "distances_Å": {"Co–N": 1.788}, "Hirshfeld_charge_e": -0.06, "Hirshfeld_spin": 0.38}, {"part": "cod", "count": 1, "distances_Å": {"Co–C": [2.29, 2.299, 2.366, 2.374]}, "Hirshfeld_charge_e": 0.63, "Hirshfeld_spin": 0.11}], "angles_degrees": {"N–Co–cod": [178]}, "zero_point_energy_eV": 5.677, "atoms_Å": "Co 0.000 0.000 0.000; N -1.420 0.330 1.036; H -1.514 1.109 1.677; H -2.270 -0.220 1.062; C 2.642 0.894 -1.451; C 2.931 0.485 0.010; C 2.125 -0.671 0.565; C 1.613 -1.738 -0.112; C 1.791 -2.043 -1.587; C 0.708 -1.430 -2.502; C 0.359 0.024 -2.262; C 1.168 1.015 -1.789; H 3.111 1.874 -1.623; H 3.123 0.203 -2.153; H 4.003 0.241 0.113; H 2.771 1.353 0.672; H 2.014 -0.684 1.658; H 1.106 -2.504 0.491; H 1.757 -3.134 -1.714; H 2.794 -1.734 -1.907; H -0.221 -2.017 -2.413; H 1.016 -1.542 -3.556; H -0.646 0.326 -2.591; H 0.736 2.025 -1.750"}}, {"species": "Co(NH2)(cod)⁻", "spin": "doublet", "⟨S²⟩_in_ωB97M-V": 1.15, "spins_relaxed": ["doublet", "quartet"], "starts_relaxed": {"by the learned potential": 48, "by DFT": 5}, "in_ωB97X-D3(BJ)": {"parts": [{"part": "Co", "count": 1, "Hirshfeld_charge_e": 0.06, "Hirshfeld_spin": 1.49}, {"part": "NH2", "count": 1, "distances_Å": {"Co–N": 1.912}, "Hirshfeld_charge_e": -0.38, "Hirshfeld_spin": 0.05}, {"part": "cod", "count": 1, "distances_Å": {"Co–C": [2.007, 2.016, 2.05, 2.066]}, "Hirshfeld_charge_e": -0.68, "Hirshfeld_spin": -0.55}], "angles_degrees": {"N–Co–cod": [157]}, "zero_point_energy_eV": 5.537, "atoms_Å": "Co 0.000 0.000 0.000; N 0.455 -0.847 1.652; H 1.388 -1.097 1.959; H -0.178 -1.104 2.401; C -0.482 0.030 -2.913; C 0.895 -0.645 -2.707; C 1.506 -0.330 -1.352; C 1.630 0.968 -0.819; C 1.187 2.223 -1.560; C -0.266 2.630 -1.212; C -1.129 1.440 -0.824; C -1.217 0.232 -1.591; H -0.358 0.996 -3.433; H -1.092 -0.591 -3.595; H 1.578 -0.385 -3.546; H 0.758 -1.740 -2.756; H 2.163 -1.110 -0.944; H 2.357 1.117 -0.010; H 1.286 2.071 -2.648; H 1.868 3.061 -1.319; H -0.702 3.218 -2.051; H -0.242 3.314 -0.345; H -2.003 1.698 -0.204; H -2.142 -0.353 -1.475"}}], "notes_on_the_results": {"doubts": ["In the reference determinant of B2GP-PLYP-D3(BJ), Co(NH2)(cod) is a mixture of spins (⟨S²⟩ is 2.57, against 2.00 for a pure triplet), which makes B2GP-PLYP-D3(BJ) less sure.", "In ωB97M-V, Co(NH2)(cod)⁻ is a mixture of spins (⟨S²⟩ is 1.15, against 0.75 for a pure doublet), and no energy is corrected for that.", "In ωB97M-V, Co(cod) is a mixture of spins (⟨S²⟩ is 1.07, against 0.75 for a pure doublet), and no energy is corrected for that.", "The singlet of Co(cod)⁻ lies too close to its triplet to be sure of its spin.", "In ωB97M-V, Co(cod)⁻ is a mixture of spins (⟨S²⟩ is 2.50, against 2.00 for a pure triplet), and no energy is corrected for that.", "In ωB97M-V, Co(NH2) is a mixture of spins (⟨S²⟩ is 2.20, against 2.00 for a pure triplet), and no energy is corrected for that.", "In the reference determinant of B2GP-PLYP-D3(BJ), Co(NH2)(cod) at the anion's structure is a mixture of spins (⟨S²⟩ is 2.55, against 2.00 for a pure triplet), which makes B2GP-PLYP-D3(BJ) less sure."]}, "run_times": ["ωB97X-D3(BJ) relaxations of a neutral species, with its vibrations, and its single points in four functionals and with spin–orbit coupling, and its ions at that structure, its Hartree–Fock orbitals and its dipole in small fields, in PySCF (24 atoms): 3,202 s on 16 vCPUs (Intel Xeon).", "search over the ions' shapes, conformers and spins, with the learned potential OrbMol-v2, 5 runs (3 to 24 atoms): 15 to 232 s each on 4 vCPUs (AMD EPYC).", "ωB97X-D3(BJ) relaxations of a cation, with its vibrations, and its single points in four functionals and with spin–orbit coupling, in PySCF (24 atoms): 1,729 s on 16 vCPUs (AMD EPYC).", "ωB97X-D3(BJ) relaxations of an anion, with its vibrations, and its single points in four functionals and with spin–orbit coupling, in PySCF (24 atoms): 2,217 s on 16 vCPUs (AMD EPYC).", "ωB97X-D3(BJ) relaxations of a neutral species, with its vibrations, and its single points in four functionals and with spin–orbit coupling, and its ions at that structure, its Hartree–Fock orbitals and its dipole in small fields, in PySCF, 2 runs (20 to 21 atoms): 596 to 2,392 s each on 8 vCPUs (AMD EPYC).", "ωB97X-D3(BJ) relaxations of a cation, with its vibrations, and its single points in four functionals and with spin–orbit coupling, in PySCF, 2 runs (20 to 21 atoms): 1,053 to 1,828 s each on 8 vCPUs (AMD EPYC, Intel Xeon).", "ωB97X-D3(BJ) relaxations of an anion, with its vibrations, and its single points in four functionals and with spin–orbit coupling, in PySCF (21 atoms): 3,735 s on 8 vCPUs (Intel Xeon).", "ωB97X-D3(BJ) relaxations of a neutral species, with its vibrations, and its single points in four functionals and with spin–orbit coupling, and its ions at that structure, its Hartree–Fock orbitals and its dipole in small fields, in PySCF, 2 runs (3 to 4 atoms): 36 to 561 s each on 4 vCPUs (AMD EPYC).", "ωB97X-D3(BJ) relaxations of a cation, with its vibrations, and its single points in four functionals and with spin–orbit coupling, in PySCF, 2 runs (3 to 4 atoms): 22 to 235 s each on 4 vCPUs (AMD EPYC).", "ωB97X-D3(BJ) relaxations of an anion, with its vibrations, and its single points in four functionals and with spin–orbit coupling, in PySCF, 2 runs (3 to 4 atoms): 26 to 460 s each on 4 vCPUs (AMD EPYC).", "search over shapes, conformers and spins, with the learned potential OrbMol-v2 (4 atoms): 19 s on 4 vCPUs (AMD EPYC).", "ωB97X-D3(BJ) relaxations of an anion, in PySCF (20 atoms): 167 s on 8 vCPUs (AMD EPYC)."]}